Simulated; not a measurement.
{"formula": "C14H8N6S2", "space_group": "P-1", "property": "electric field gradients and quadrupole couplings", "method": {"name": "r²SCAN+rVV10", "program": "dft", "known_error": "In our tests on 74 crystals, 83 quadrupole couplings of various elements lay typically 10% from the measured ones, and within 25% four times in five, though small ones can be far off."}, "notes": ["The gradients are for atoms at rest. Vzz is the tensor's principal value of largest size. A coupling is the size of eQVzz/h, for the isotope's tabulated quadrupole moment Q (Stone, IAEA, INDC(NDS)-0833, 2021). A site's number counts its element's sites in the structure's order.", "Our tests had no ²H, and no ¹⁴N in a molecule. Where water or a CH₃, NH₃ or NH₄ group turns, a measured coupling is an average, and can be far smaller.", "The remaining notes are on the crystal's structure and ground state.", "In a crystal of molecules, the gap in r²SCAN+rVV10 was typically 35 to 45% narrower than by G₀W₀ in our tests."], "caution": "Some of these results are doubtful; see the notes after them.", "values": {"sites": {"C1": {"Vzz_1e21_V_per_m2": 3.75, "asymmetry": 0.07}, "C2": {"Vzz_1e21_V_per_m2": 3.03, "asymmetry": 0.59}, "C3": {"Vzz_1e21_V_per_m2": 3.13, "asymmetry": 0.06}, "C4": {"Vzz_1e21_V_per_m2": 2.37, "asymmetry": 0.52}, "C5": {"Vzz_1e21_V_per_m2": 3.06, "asymmetry": 0.14}, "C6": {"Vzz_1e21_V_per_m2": 3.0, "asymmetry": 0.58}, "C7": {"Vzz_1e21_V_per_m2": 2.89, "asymmetry": 0.17}, "C8": {"Vzz_1e21_V_per_m2": 1.52, "asymmetry": 0.88}, "C9": {"Vzz_1e21_V_per_m2": -1.71, "asymmetry": 0.93}, "C10": {"Vzz_1e21_V_per_m2": -1.74, "asymmetry": 0.91}, "C11": {"Vzz_1e21_V_per_m2": 3.69, "asymmetry": 0.1}, "C12": {"Vzz_1e21_V_per_m2": 2.88, "asymmetry": 0.15}, "C13": {"Vzz_1e21_V_per_m2": 1.59, "asymmetry": 0.89}, "C14": {"Vzz_1e21_V_per_m2": 2.4, "asymmetry": 0.5}, "H1": {"Vzz_1e21_V_per_m2": 2.86, "asymmetry": 0.05, "isotope": "2H", "quadrupole_coupling_size_MHz": 0.198, "highest_NQR_line_MHz": 0.151}, "H2": {"Vzz_1e21_V_per_m2": 2.81, "asymmetry": 0.07, "isotope": "2H", "quadrupole_coupling_size_MHz": 0.194, "highest_NQR_line_MHz": 0.149}, "H3": {"Vzz_1e21_V_per_m2": 2.89, "asymmetry": 0.06, "isotope": "2H", "quadrupole_coupling_size_MHz": 0.2, "highest_NQR_line_MHz": 0.153}, "H4": {"Vzz_1e21_V_per_m2": 2.83, "asymmetry": 0.06, "isotope": "2H", "quadrupole_coupling_size_MHz": 0.196, "highest_NQR_line_MHz": 0.15}, "H5": {"Vzz_1e21_V_per_m2": 2.77, "asymmetry": 0.07, "isotope": "2H", "quadrupole_coupling_size_MHz": 0.192, "highest_NQR_line_MHz": 0.147}, "H6": {"Vzz_1e21_V_per_m2": 2.88, "asymmetry": 0.05, "isotope": "2H", "quadrupole_coupling_size_MHz": 0.199, "highest_NQR_line_MHz": 0.152}, "H7": {"Vzz_1e21_V_per_m2": 2.82, "asymmetry": 0.04, "isotope": "2H", "quadrupole_coupling_size_MHz": 0.195, "highest_NQR_line_MHz": 0.148}, "H8": {"Vzz_1e21_V_per_m2": 2.88, "asymmetry": 0.04, "isotope": "2H", "quadrupole_coupling_size_MHz": 0.199, "highest_NQR_line_MHz": 0.151}, "N1": {"Vzz_1e21_V_per_m2": -9.98, "asymmetry": 0.28, "Vzz_axis": "at 58° to its shortest bond (to C)", "isotope": "14N", "quadrupole_coupling_size_MHz": 4.93, "highest_NQR_line_MHz": 4.05}, "N2": {"Vzz_1e21_V_per_m2": -7.96, "asymmetry": 0.11, "Vzz_axis": "at 46° to its shortest bond (to C)", "isotope": "14N", "quadrupole_coupling_size_MHz": 3.93, "highest_NQR_line_MHz": 3.06}, "N3": {"Vzz_1e21_V_per_m2": -7.79, "asymmetry": 0.13, "Vzz_axis": "at 46° to its shortest bond (to C)", "isotope": "14N", "quadrupole_coupling_size_MHz": 3.85, "highest_NQR_line_MHz": 3.01}, "N4": {"Vzz_1e21_V_per_m2": -7.86, "asymmetry": 0.15, "Vzz_axis": "at 45° to its shortest bond (to C)", "isotope": "14N", "quadrupole_coupling_size_MHz": 3.88, "highest_NQR_line_MHz": 3.06}, "N5": {"Vzz_1e21_V_per_m2": -9.71, "asymmetry": 0.25, "Vzz_axis": "at 58° to its shortest bond (to C)", "isotope": "14N", "quadrupole_coupling_size_MHz": 4.8, "highest_NQR_line_MHz": 3.9}, "N6": {"Vzz_1e21_V_per_m2": -7.79, "asymmetry": 0.12, "Vzz_axis": "at 46° to its shortest bond (to C)", "isotope": "14N", "quadrupole_coupling_size_MHz": 3.85, "highest_NQR_line_MHz": 3.0}, "S1": {"Vzz_1e21_V_per_m2": 21.6, "asymmetry": 0.3, "isotope": "33S", "quadrupole_coupling_size_MHz": 36.3, "highest_NQR_line_MHz": 18.4}, "S2": {"Vzz_1e21_V_per_m2": 21.9, "asymmetry": 0.36, "isotope": "33S", "quadrupole_coupling_size_MHz": 36.8, "highest_NQR_line_MHz": 18.8}}}, "structure": {"cell": {"a": 6.123, "b": 8.943, "c": 12.015, "alpha": 84.79, "beta": 85.03, "gamma": 78.49}, "sites": [["C", "2i", 0.0375, 0.1473, 0.3817], ["C", "2i", 0.1427, 0.0245, 0.7001], ["C", "2i", 0.1491, 0.8793, 0.6658], ["C", "2i", 0.2099, 0.8866, 0.3573], ["C", "2i", 0.2197, 0.0288, 0.3943], ["C", "2i", 0.2642, 0.1545, 0.9553], ["C", "2i", 0.2685, 0.1198, 0.0701], ["C", "2i", 0.3017, 0.5774, 0.2324], ["C", "2i", 0.3033, 0.6229, 0.1153], ["C", "2i", 0.3953, 0.7559, 0.3723], ["C", "2i", 0.4262, 0.1707, 0.1259], ["C", "2i", 0.4289, 0.7467, 0.9343], ["C", "2i", 0.4386, 0.6181, 0.3155], ["C", "2i", 0.4478, 0.7161, 0.0498], ["H", "2i", 0.0405, 0.2595, 0.4082], ["H", "2i", 0.142, 0.1181, 0.9088], ["H", "2i", 0.1511, 0.0558, 0.1147], ["H", "2i", 0.2952, 0.7891, 0.6745], ["H", "2i", 0.285, 0.0515, 0.7367], ["H", "2i", 0.3048, 0.7038, 0.894], ["H", "2i", 0.3658, 0.0453, 0.4328], ["H", "2i", 0.4324, 0.1478, 0.2158], ["N", "2i", 0.0325, 0.8607, 0.3094], ["N", "2i", 0.1544, 0.4896, 0.2662], ["N", "2i", 0.1537, 0.5682, 0.0648], ["N", "2i", 0.3811, 0.4801, 0.6534], ["N", "2i", 0.4022, 0.2341, 0.8955], ["N", "2i", 0.4534, 0.2429, 0.5548], ["S", "2i", 0.0236, 0.4702, 0.1581], ["S", "2i", 0.2736, 0.4016, 0.5599]], "relaxed_in": "r²SCAN+rVV10", "starting_structure": "a measured one from the Crystallography Open Database"}, "ground_state": {"method": "r²SCAN+rVV10", "program": "dft", "energy_above_hull_meV_per_atom": 266, "magnetic_order": "none"}, "notes_on_the_results": {"notes": ["By Löwdin's projections, N1's p orbital along the axis of Vzz holds 1.62 electrons, and the two across it 1.14 each on average; N2's p orbital along the axis of Vzz holds 1.58 electrons, and the two across it 1.18 each on average; N5's p orbital along the axis of Vzz holds 1.62 electrons, and the two across it 1.14 each on average. These counts move charge from anions to cations, so they compare only between sites with like neighbours, and to about 0.03 electron. In our tests such counts followed large changes of a gradient, but not always those of about 10%.", "Where the asymmetry is near 1, Vzz's sign and axis say little.", "The remaining notes are on the crystal's structure and ground state.", "Its volume ends 6% smaller than in the measured structure from which it began. The calculation leaves out thermal and zero-point expansion."]}, "run_times": {"this_property": ["r²SCAN+rVV10 single point with electric field gradients (60 atoms, 72 k-points): 17 s on 16 vCPUs (AMD EPYC).", "r²SCAN+rVV10 single point (60 atoms, 72 k-points): 34 s on 16 vCPUs (AMD EPYC).", "Together these used 14 vCPU-minutes."]}}